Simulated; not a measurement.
{"formula": "BaPt(PO4)2", "space_group": "C2/m", "property": "lattice thermal conductivity", "of": {"temperature_K": 600}, "method": {"name": "the phonons' Boltzmann equation with three-phonon, four-phonon and isotope scattering, and wave-like tunnelling between branches, on forces from r²SCAN", "program": "The DFT code, phono3py 4.13 and FourPhonon 1.3, with our own scripts for the force constants", "known_error": "In our tests near 300 K, some in PBEsol, crystals that were too anharmonic for this method or had imaginary modes came out at 0.3 to 4 times the measured value."}, "notes": ["The crystal is taken as perfectly ordered, and any mixing of its elements on one kind of site, as in a solid solution, would usually lower the conductivity, and greatly if their masses differ widely.", "An element's sites are numbered in the order in which the structure lists them.", "Wavevectors q are in the reciprocal axes of the conventional cell.", "The values leave out spin–orbit coupling.", "The remaining notes are on the crystal's structure and ground state.", "In our tests on compounds of Rh, Ir, Pd, Pt or Au with oxygen or a halogen, the gap in r²SCAN was typically 30 to 50% narrower than HSE06's, which may itself be too wide."], "caution": "Some of these results are doubtful; see the notes after them.", "structure": {"cell": {"a": 8, "b": 5.206, "c": 7.832, "beta": 95.35}, "sites": [["Ba", "2a", 0, 0, 0], ["Pt", "2c", 0, 0, 0.5], ["P", "4i", 0.3742, 0, 0.6984], ["O", "4i", 0.2476, 0, 0.5405], ["O", "4i", 0.3147, 0, 0.8761], ["O", "8j", 0.0109, 0.2572, 0.311]], "relaxed_in": "r²SCAN", "starting_structure": "a calculated one, made by putting other elements into a structure from the Materials Project or the Crystallography Open Database and relaxing it with the learned potential PET-OMat"}, "values": {"conductivity_W_per_m_K": null}, "ground_state": {"method": "r²SCAN", "program": "dft", "energy_above_hull_meV_per_atom": 0, "magnetic_order": "none"}, "notes_on_the_results": {"notes": ["The conductivity isn't settled, since at 600 K the calculated widths of its phonons are on average 8.0% of their frequencies, and we trust this perturbation theory only up to 8%. Without four-phonon scattering, whose calculated rates are unsure once they are so high, the mean width would be 4.4%. The fitted force constants give no imaginary phonon.", "The solution itself came to 1.34 W/(m K), as a mean over directions. That and the figures below may be far off, and count as no values. In our tests, crystals that were too anharmonic mostly came out at 0.4 to 0.9 times their measured conductivities, but CuI at 4 times. The force constants were fitted to the forces in 118 randomly displaced supercells, with Born charges found by perturbation theory with r²SCAN.", "By direction, the solution came to 1.27 W/(m K) along a, 1.84 along b and 0.91 along c, and its principal values are 0.88, 1.28 and 1.84. The lowest lies 9° from the normal to a and b.", "The heat capacity is 2.66 MJ/(m³ K). In displacements as large as classical thermal motion's, the cubic forces are 19% of the harmonic ones. The strongest bonds set that figure, which says little of a loosely held atom. Over all the modes, most of which carry little heat, the phonons' widths are on average 8.0% of their frequencies, and would be 4.4% without four-phonon scattering. Four-phonon collisions make 34% of the scattering of those that carry the heat.", "Half of the heat is carried by phonons below 86 cm⁻¹, and nine tenths below 556, in a spectrum that reaches 1193 and whose widest gap runs from 703 to 895. Half is carried by free paths of over 1.7 nm, in modes that hold 3.3% of the heat capacity. Half is carried by phonons that are faster than 2.4 km/s, and half by those that live longer than 0.80 ps. These medians follow whichever modes still carry the heat, so more scattering can raise them. Those figures are of the mean over directions. In the worst one, half of the heat is carried by modes that hold 0.95% of the heat capacity, and the carriers' velocities have a median component that way of 1.7 km/s, and their lifetimes a median of 1.0 ps. In the best, those are 3.1%, 2.0 km/s and 0.53 ps.", "By frequency, in steps of 100 cm⁻¹ from zero, the shares of the heat are 55, 18, 11, 3, 2, 2, 2, 0, 0 and 2%, with 5% above 1000. By branch, counted from the lowest at each wavevector, the first 6 carry 7, 22, 18, 7, 8 and 3%, and the other 30 together 35%.", "These are the 8 modes with the largest shares of the heat on this mesh of 630 wavevectors, each with its number of equivalent wavevectors, its frequency, speed and lifetime, and their joint share: branch 3 at q = (0, 1/9, 0), ×2, 45 cm⁻¹, 5.9 km/s, 7.0 ps, 4.0%; branch 3 at q = (1/5, 0, 0), ×2, 37 cm⁻¹, 4.4 km/s, 10 ps, 3.9%; branch 2 at q = (1/5, 0, 0), ×2, 21 cm⁻¹, 2.7 km/s, 26 ps, 3.7%; branch 3 at q = (1/5, 1/9, 0), ×4, 54 cm⁻¹, 5.0 km/s, 4.9 ps, 3.7%; branch 2 at q = (1/5, 1/9, 0), ×4, 34 cm⁻¹, 2.8 km/s, 9.2 ps, 2.1%; branch 2 at q = (1/5, 0, 1/7), ×2, 31 cm⁻¹, 3.0 km/s, 14 ps, 1.8%; branch 2 at q = (0, 1/9, 0), ×2, 21 cm⁻¹, 2.8 km/s, 9.7 ps, 1.3%; branch 3 at q = (0, 0, 1/7), ×2, 31 cm⁻¹, 5.1 km/s, 3.5 ps, 1.2%. The modes nearest Γ also stand for the longer waves that the mesh misses, so their shares, and those of the lowest frequencies, depend on the mesh. The four-phonon rates are sampled at random, so the lifetime and share of a mode that is scattered mostly that way can be far off.", "It would be 60% higher without four-phonon scattering, the same with one isotope of each element, and 1% lower by relaxation times, which treat every collision as resisting the flow. Tunnelling between modes gives 31% of it, or 0.41 W/(m K), which is left out of the shares of the heat above. Our own correction for the longest sound waves, which phono3py's mesh samples poorly, gives 8% of the conductivity. In grains of 100 nm, whose walls scatter every phonon, it is 1.24 W/(m K), or 93% as much. That includes 0.42 W/(m K) of tunnelling, which was calculated again with the walls' scattering added to the modes' widths. Of the heat in those grains, tunnelling aside, half is carried below 99 cm⁻¹ and nine tenths below 579, and the lowest three branches carry 42%. With tunnelling, the conductivity within such a grain is 1.14 W/(m K) along a, 1.74 along b and 0.86 along c. Tunnelling isn't calculated again for the mean values without four-phonon scattering and with one isotope of each element, but is held at 0.41 W/(m K).", "By the fitted force constants, the lowest optical mode at Γ is 66 cm⁻¹, moving the atoms mostly along a, with 72% of its kinetic energy on Ba and 17% on Pt; and the lowest mode of the waves that double the cell, at q = (0, 0, 1/2), is 25 cm⁻¹, moving the atoms mostly along b, with 69% of its kinetic energy on Ba and 31% on O (26% on O3). Under 40 cm⁻¹ the fit can be off by tens of cm⁻¹, and can hide a weak instability. A mode can be low because its atoms are heavy, so these shares needn't show which atom is held most loosely.", "At 600 K its phonons are strongly damped. Heat then also shifts their frequencies, which is left out, and can change the value by a third or more.", "A separate calculation of its harmonic spectrum, by frozen waves, found no imaginary mode at its own wavevectors."]}, "run_times": {"this_property": ["Drawing of randomly displaced supercells: 2 s on 4 vCPUs (AMD EPYC).", "r²SCAN single point, 82 runs: from 12 s (36 atoms, 2×2×2 k-mesh) to 39 s (48 atoms, 2×2×2 k-mesh) on 4 vCPUs (AMD EPYC), summing to 28 min.", "r²SCAN single point, 40 runs (60 atoms): from 7 s (6 k-points) to 15 s (2×2×2 k-mesh) on 16 vCPUs (AMD EPYC), summing to 6.4 min.", "r²SCAN DFPT permittivity and Born charges with their ground state (12 atoms, 96 k-points, further k-points of its own for the field's response): 13 s on 16 vCPUs (AMD EPYC).", "phono3py and FourPhonon, phonon Boltzmann transport with three-phonon scattering and randomly sampled four-phonon processes, after a fit of force constants to given forces (12 atoms, 630 three-phonon q-points): 8.7 min on 16 vCPUs (AMD EPYC).", "Together these used 6.0 vCPU-hours."]}}